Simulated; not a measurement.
{"formula": "NaSrBO3", "space_group": "P2_1/c", "property": "dielectric response", "method": {"name": "r²SCAN perturbation theory, at 0 K", "program": "dft", "known_error": "In our tests against measurements, in r²SCAN, electronic permittivities of main-group and closed-shell compounds were typically 4% too high (65 crystals), and static ones under 20 were 4% off (85, mostly measured at room temperature)."}, "notes": ["The indices and the reflectance, at normal incidence, hold well below the gap and above the vibrations, and the polarisability is by Clausius and Mossotti's relation. A single permittivity is a mean over directions, and the single index and the reflectance follow from the mean electronic permittivity. The principal indices are listed lowest first, and the birefringence is their spread.", "Tensors have x along a and y in the plane of a and b, and a Born tensor is that of the atom at its site's listed position, with a row for each direction of the field. An element's sites are numbered in the structure's order.", "The listed frequencies are harmonic, at Γ and transverse, with each degenerate set given once. Stability away from Γ wasn't calculated.", "The remaining notes are on the crystal's structure and ground state.", "The gap in r²SCAN is typically 20 to 30% too narrow, by our tests."], "structure": {"cell": {"a": 5.32, "b": 9.24, "c": 6.033, "beta": 100.67}, "sites": [["Na", "4e", 0.2432, 0.2415, 0.4648], ["Sr", "4e", 0.2537, 0.5858, 0.2832], ["B", "4e", 0.2523, 0.5808, 0.7612], ["O", "4e", 0.0705, 0.645, 0.8647], ["O", "4e", 0.2275, 0.0607, 0.1882], ["O", "4e", 0.4599, 0.6581, 0.7175]], "relaxed_in": "r²SCAN", "starting_structure": "a calculated one from the Materials Project"}, "values": {"static_permittivity": 9.17, "electronic_permittivity": 2.8, "ionic_permittivity": 6.38, "refractive_index": 1.67, "principal_refractive_indices": [1.642, 1.682, 1.693], "birefringence": 0.051, "reflectance_below_the_gap": 0.063, "electronic_polarisability_Å3_per_formula_unit": 6.52, "static_permittivity_tensor": [[9.29, 0, 0.71], [0, 10.0, 0], [0.71, 0, 8.21]], "electronic_permittivity_tensor": [[2.83, 0, -0.07], [0, 2.83, 0], [-0.07, 0, 2.73]], "born_charges_e": [{"site": "Na", "mean": 1.09, "tensor": [[1.13, 0.03, 0.02], [0.02, 1.11, 0.01], [0, 0, 1.04]]}, {"site": "Sr", "mean": 2.42, "tensor": [[2.41, 0.02, 0.01], [0.05, 2.39, -0.04], [0.06, -0.09, 2.45]]}, {"site": "B", "mean": 1.67, "tensor": [[2.07, 0.17, -0.69], [0.16, 2.09, 0.54], [-0.83, 0.58, 0.85]]}, {"site": "O1", "mean": -1.73, "tensor": [[-1.87, 0.14, 0.37], [0.14, -1.69, -0.22], [0.43, -0.23, -1.64]]}, {"site": "O2", "mean": -1.72, "tensor": [[-1.74, 0.06, 0.07], [0.08, -2.08, 0.28], [0.11, 0.24, -1.36]]}, {"site": "O3", "mean": -1.72, "tensor": [[-2.0, -0.22, 0.21], [-0.2, -1.82, -0.01], [0.23, -0.04, -1.34]]}], "infrared_active_frequencies_cm-1": [98, 110, 132, 138, 151, 155, 174, 180, 185, 197, 201, 209, 221, 240, 255, 257, 261, 274, 281, 281, 294, 579, 590, 601, 601, 780, 781, 928, 935, 1246, 1260, 1265, 1338], "permittivity_that_each_adds": [0.02, 0.0, 0.15, 0.19, 1.41, 0.24, 1.24, 0.09, 0.03, 0.26, 0.1, 0.91, 0.04, 0.03, 0.08, 0.0, 0.36, 0.0, 0.5, 0.35, 0.03, 0.01, 0.01, 0.0, 0.02, 0.0, 0.03, 0.0, 0.0, 0.05, 0.14, 0.07, 0.01], "other_optical_frequencies_cm-1": [89, 100, 101, 108, 110, 138, 145, 154, 166, 178, 186, 207, 209, 218, 222, 223, 228, 250, 257, 262, 275, 284, 292, 303, 582, 591, 603, 614, 788, 788, 931, 935, 1246, 1256, 1270, 1280], "highest_polar_longitudinal_frequency_cm-1": 1365}, "ground_state": {"method": "r²SCAN", "program": "dft", "energy_above_hull_meV_per_atom": 0, "magnetic_order": "none"}, "notes_on_the_results": {"notes": ["Of the 6.38 that the ions add to the mean permittivity, 1.41 comes from the vibration at 151 cm⁻¹ (kinetic energy 44% Sr, 36% O and 14% Na), 1.24 from that at 174 cm⁻¹ (49% O, 33% Sr and 12% Na) and 0.91 from that at 209 cm⁻¹ (64% O, 19% Na and 12% Sr). The lowest vibration that adds 0.1 or more is at 132 cm⁻¹ (50% Sr and 48% O), and adds 0.15. The polar vibrations' mean frequency, weighted by what each adds and taken over inverse squares, is 185 cm⁻¹.", "The lowest optical vibration's kinetic energy is 50% Sr, 35% O and 13% Na, and the highest one's 70% B and 30% O.", "The structure's symmetry forbids piezoelectricity."]}, "run_times": {"this_property": ["r²SCAN DFPT Γ-point phonons, permittivity and Born charges with their ground state (24 atoms, 32 k-points, further k-points of its own for the field's response): 55 s on 16 vCPUs (AMD EPYC)."]}}